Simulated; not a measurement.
{"formula": "CoNi5Zn4", "space_group": "P4/mmm", "property": "magnetic moments under pressure", "method": {"name": "r²SCAN, from cells of slightly less and more volume with the shape and atoms relaxed, at 0 K", "program": "dft", "known_error": "In our tests of r²SCAN on three strongly magnetic metals, the net moment's fall with pressure was within 12% of the measured one in two of them, but three times too small in YFe₂, and in 29 crystals whose d ln m/d ln V was 1 or more, another meta-GGA found no magnetic order in half, and typically differed by a factor of two in the rest."}, "notes": ["The remaining notes are on the crystal's structure and ground state.", "r²SCAN puts the magnetic metals Cr, Fe and Co too low in energy beside many of their compounds, so one that has been made can seem unstable, most of all where that element is among its competing phases.", "r²SCAN can give a metal moments that are too large, or that the real one lacks, and can choose the wrong order."], "caution": "The crystal's structure or ground state is in some doubt; see the notes after the results.", "structure": {"cell": {"a": 2.618, "c": 16.633}, "sites": [["Co", "1a", 0, 0, 0], ["Ni", "1d", 0.5, 0.5, 0.5], ["Ni", "2h", 0.5, 0.5, 0.0958], ["Ni", "2h", 0.5, 0.5, 0.2995], ["Zn", "2g", 0, 0, 0.1991], ["Zn", "2g", 0, 0, 0.3998]], "relaxed_in": "r²SCAN", "starting_structure": "a calculated one from the Alexandria database"}, "values": {"log_moment_slope_with_log_volume": 0.55, "hydrostatic_bulk_modulus_GPa": 177}, "ground_state": {"method": "r²SCAN", "program": "dft", "energy_above_hull_meV_per_atom": 28, "magnetic_order": "ferromagnetic", "kind_of_order_is_decided_in_this_method": false}, "notes_on_the_results": {"notes": ["With 2% less and more volume (steps of 0.02 in ln V), and the shape and atoms relaxed, in the same magnetic order, the pressure changes by +3.70 and −3.36 GPa, which is a bulk modulus of 177 GPa. Each 1% of volume changes a by 0.33% and c by 0.34%.", "The integral of the spin density's size, which is 0.38 μB per atom, changes by −1.10% when squeezed and by +1.09% when stretched, so d ln m/d ln V is 0.55. The net moment changes by −0.015 and +0.013 μB per formula unit.", "The remaining notes are on the crystal's structure and ground state.", "The magnetic order is undecided, since the lowest states are too close to rank with confidence."]}, "run_times": {"this_property": ["r²SCAN relaxation in a fixed cell, 7 runs (10 atoms, 784 k-points, spin-polarised): from 16 s to 47 s (both of those: 1 step) on 16 vCPUs, summing to 3.1 min."]}}